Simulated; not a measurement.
{"formula": "GeAs2O4", "space_group": "P2_1/c", "property": "point defect", "of": {"defect": "Ge vacancy"}, "method": {"name": "r²SCAN supercell at one k-point, searched from several starting structures in PBEsol, corrected for its size, and set against HSE06's band edges", "program": "VASP 6.6.1, with our DFT code for the band edges and the permittivity, and pydefect 0.10.1 for the correction", "known_error": "This sort of defect wasn't checked systematically, but donors' levels deeper than 0.1 eV were 0.4 eV from measured ones on average, and anion vacancies' 0.6 eV, and localised holes were up to 0.8 eV too deep; formation energies were 0.5 eV off for Schottky and Frenkel pairs, nearly all in halides, and a like calculation of neutral oxygen vacancies was 0.8 eV off."}, "notes": ["Charges from +2 to −2 were calculated, in a supercell of 84 atoms whose images lie 10.5 Å apart. There, at one mean-value k-point, away from Γ, VASP relaxed 34 defect structures with PBEsol, and then, with r²SCAN, the best at each charge that the defect held. A relaxation stops, often at its first step in the second functional, once it is predicted to gain under 4 meV more in the first or 8 meV in the second, and that gain is counted. One that runs out of steps may have up to 50 meV left. The size correction (after Kumagai and Oba) uses a static permittivity of 7.8 to 16.6 by axis.", "The remaining notes are on the crystal's structure and ground state.", "The gap in r²SCAN is typically 20 to 30% too narrow, by our tests."], "caution": "Some of these results are doubtful; see the notes after them.", "values": {"host_band_gap_eV": 3.98, "stable_charges": [0, -1, -2], "further_charges_may_be_stable": true, "transition_levels": [{"charges": "0/-1", "above_valence_band_eV": null, "below_conduction_band_eV": null}, {"charges": "-1/-2", "above_valence_band_eV": 1.67, "below_conduction_band_eV": 2.31, "kind": "hole localised at the defect"}], "formation_energy_with_fermi_level_at_valence_band_top_eV": {"0": -0.04, "-1": 1.32, "-2": 2.99}, "formation_energy_with_fermi_level_in_mid_gap_eV": -0.99, "growth_for_these_energies": {"favours_the_defect": "most", "chemical_potentials_from_elements_at_0_K_eV": {"Ge": -1.24}, "in_equilibrium_with": ["the phases into which the crystal would decompose, in its place", "elemental As", "solid As₂O₃ from the Materials Project", "solid GeO₂ from the Materials Project"]}, "unpaired_electrons": {"0": 0, "-1": 1, "-2": 0}, "capture_of_a_carrier": {"charge_before": -1, "captures": "electron", "zero_phonon_line_eV": 2.31, "relaxation_energy_eV": 1.15, "mean_phonon_energy_meV": 63, "huang_rhys_factor": 18.3, "classical_barrier_to_nonradiative_capture_eV": 0.29, "emission_peak_if_radiative_eV": 1.16, "emission_width_at_300_K_eV": 0.69}}, "structure": {"cell": {"a": 6.948, "b": 11.802, "c": 5.835, "beta": 110.27}, "sites": [["Ge", "4e", 0.0034, 0.1766, 0.4376], ["As", "4e", 0.2713, 0.5867, 0.7144], ["As", "4e", 0.3775, 0.1403, -0.0005], ["O", "4e", 0.1661, 0.703, 0.5212], ["O", "4e", 0.1737, 0.2269, 0.8097], ["O", "4e", 0.2173, 0.0172, 0.972], ["O", "4e", 0.4613, 0.1056, 0.7471]], "relaxed_in": "r²SCAN", "starting_structure": "a guess, made by putting other elements into another crystal's structure, and relaxing or resizing it with learned potentials"}, "ground_state": {"method": "r²SCAN", "program": "our DFT code", "energy_above_hull_meV_per_atom": 147, "magnetic_order": "none"}, "notes_on_the_results": {"notes": ["Aligned by the mean electrostatic potential, HSE06's valence-band top lies 0.36 eV below r²SCAN's, and its conduction-band bottom 0.37 eV above r²SCAN's, whose gap is 3.25 eV with the supercell's settings. Unless it is said below, a deep level stays put while those edges move, so its depth changes by that edge's shift.", "The level (0/−1) isn't settled, since if the localised hole comes out too deep, it comes out too near the valence band. The crossing (0/−2) doesn't depend on that, and lies 1.52 eV above the valence-band top. At the level (−1/−2) the hole is localised on a single Ge (one with 3 O neighbours). Its energy is taken from the orbital that it empties, in the distorted cell with that orbital filled, since r²SCAN would spread it out, and moves with the valence-band top from r²SCAN to HSE06.", "At a charge of −2, its 3 nearest O (at first 1.91 to 2.17 Å away) move by up to 0.5 Å outwards. At a charge of 0, one O atom nearby moves 2.0 Å away from the site, and then has 1 Ge at 1.75 Å and 1 As at 1.84 Å. At a charge of +2, one O atom nearby moves 2.2 Å away from the site, and then has 1 Ge at 1.75 Å and 1 As at 1.83 Å, while one other O atom moves 2.0 Å away from the site. At a charge of −1 the defect has the localised hole. 48% of its orbital is on one Ge, with 31% in all on three O nearby. The Ge's 3 bonds to O, of 1.89 to 2.02 Å, shorten by between 0.08 and 0.15 Å. The Ge moves 0.27 Å relative to those neighbours.", "These energies put the crystal 147 meV per atom above its competing phases of other formulas, so it is taken as level with them, which narrows the chemical potentials' range or fixes them.", "At a charge of −1 the defect can capture an electron from the conduction-band bottom, which frees 2.31 eV. The atoms then move, by 3.9 amu^½ Å in mass-weighted distance, and give 1.15 eV to phonons, so the emission peaks at 1.16 eV. Of that relaxation, 0.30 eV is the correction for the cell's size, mostly for the ions' polarisation beyond it. The motion and its forces are only those within the cell. By the forces that set off that motion, the phonons' mean energy is 63 meV, and so the Huang–Rhys factor is 18. That makes the band 0.63 eV wide at half its height in the cold, and 0.69 eV at 300 K. The two states' parabolas cross 0.29 eV up, which is the classical barrier to capture without light. Any error in HSE06's gap passes into these energies. Stiff modes rule the phonons' mean energy, so the Huang–Rhys factor is a lower bound. The electron is taken from its band's edge, though by this method it first traps itself in this crystal, by 1.01 eV, which would lower the zero-phonon line by as much. In our tests in GaN, this method's emission peaks were 0.15 to 0.9 eV too low.", "At a charge of +2 at least one starting structure didn't settle, or rearranged the whole cell, and is left out. At a charge of 0 or above, the vacancy's holes can bond the anions around it in many ways. So further starting structures brought those anions together, or moved one towards the empty site. The most promising new structures, if any, were also relaxed in r²SCAN, and count where it finds them clearly lower. A still lower one isn't ruled out.", "These further numbers aren't settled. A state at a charge of +1 isn't counted, since this method can't put a further, loosely held hole on the same footing as the trapped first one. If it is counted, then by r²SCAN's own states, at +2, +1, 0, −1 and −2, without the trapped one, the metastable (+2/+1) lies 1.44 eV above the valence-band top.", "At a charge of +2, but for the move of the valence-band top to HSE06's, holes are bound hardly more deeply than in the perfect crystal, if at all, and may lie on the host. So that charge isn't counted. By this method a hole also traps itself in the perfect crystal, by 0.59 eV, so no more than the rest of its depth binds it to the defect. Whether a charge more positive than 0 is stable isn't known, since that turns on an energy that this method can't give.", "These numbers aren't settled, and are only for information. With the Fermi level at the valence-band top, the formation energy came out at −2.03 eV at a charge of +2. Counted from the valence-band top, the runs put the level (+2/0) at 0.99 eV and the level (0/−1) at 1.36 eV.", "O₂ is taken as no richer than at 1000 K and 1 bar, and all else is at 0 K. With the Fermi level less than 2.66 eV below the conduction-band bottom its energy is below zero, so it would form until it had pushed the Fermi level back. No growth is in equilibrium with so unstable a crystal. Its own atoms' chemical potentials are on average 0.15 eV higher than those that are used, and one element's may be many times that, which would shift the formation energies, but not the levels. When neutral it costs about nothing, so it mixes freely with the host.", "The charge −1 is stable by only 0.16 eV, which is within this method's error, so it may not be stable at all. Only the nearest neighbours are listed, so longer bonds may be left out. HSE06 often makes so wide a gap too narrow, by a few tenths of an eV or, in the widest, by over 2 eV, so levels may lie further from one edge or both than is given, and one just inside the true gap may be missed. The edges' error also passes into the formation energies of charged states, and of those with a shallow or localised carrier."]}, "run_times": {"this_property": ["Our DFT code, r²SCAN single point (28 atoms, 24 k-points): 35 s on 4 vCPUs (Intel Xeon).", "Our DFT code, HSE06 single point with band energies (28 atoms, 12 k-points, bands at 4 k-points): 1.8 min on 16 vCPUs (AMD EPYC).", "Our DFT code, r²SCAN single point with band energies (28 atoms, 48 k-points, bands at 4 k-points): 14 s on 16 vCPUs (Intel Xeon).", "Our DFT code, r²SCAN DFPT Γ-point phonons, permittivity and Born charges with their ground state (28 atoms, 24 k-points, further k-points of its own for the field's response): 50 s on 16 vCPUs (AMD EPYC).", "pydefect, finite-size charge corrections, 37 runs: 2 to 6 s each on 4 vCPUs, summing to 1.8 min.", "Its runs, timed or not, include those on the perfect crystal, and any on an element, but not those behind its hull of competing phases."]}}